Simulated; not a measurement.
{"formula": "LaFeRu", "space_group": "Imma", "property": "magnetic moments under pressure", "method": {"name": "r²SCAN, from cells of slightly less and more volume with the shape and atoms relaxed, at 0 K", "program": "dft", "known_error": "In our tests of r²SCAN on three strongly magnetic metals, the net moment's fall with pressure was within 12% of the measured one in two of them, but three times too small in YFe₂, and in 29 crystals whose d ln m/d ln V was 1 or more, another meta-GGA found no magnetic order in half, and typically differed by a factor of two in the rest."}, "notes": ["The remaining notes are on the crystal's structure and ground state.", "r²SCAN puts the magnetic metals Cr, Fe and Co too low in energy beside many of their compounds, so one that has been made can seem unstable, most of all where that element is among its competing phases.", "r²SCAN can give a metal moments that are too large, or that the real one lacks, and can choose the wrong order."], "caution": "The crystal's structure or ground state is in some doubt; see the notes after the results.", "structure": {"cell": {"a": 5.151, "b": 5.756, "c": 7.477}, "sites": [["La", "4e", 0, 0.25, 0.6274], ["Fe", "4c", 0.25, 0.25, 0.25], ["Ru", "4a", 0, 0, 0]], "relaxed_in": "r²SCAN", "starting_structure": "a calculated one from the Alexandria database"}, "values": {"log_moment_slope_with_log_volume": 0.72, "hydrostatic_bulk_modulus_GPa": 114}, "ground_state": {"method": "r²SCAN", "program": "dft", "energy_above_hull_meV_per_atom": 108, "magnetic_order": "antiferromagnetic", "kind_of_order_is_decided_in_this_method": false}, "notes_on_the_results": {"notes": ["With 2% less and more volume (steps of 0.02 in ln V), and the shape and atoms relaxed, in the same magnetic order, the pressure changes by +2.37 and −2.18 GPa, which is a bulk modulus of 114 GPa. Each 1% of volume changes a by 0.33%, b by 0.33% and c by 0.34%.", "The integral of the spin density's size, which is 1.26 μB per atom, changes by −1.44% when squeezed and by +1.42% when stretched, so d ln m/d ln V is 0.72.", "The remaining notes are on the crystal's structure and ground state.", "The magnetic order is undecided, since the lowest states are too close to rank with confidence.", "In its magnetic order, a distortion shifts atoms by up to 0.01 Å, which is averaged out in the structure that is given."]}, "run_times": {"this_property": ["r²SCAN relaxation in a fixed cell, 9 runs (12 atoms, 420 k-points, spin-polarised): from 31 s (1 step) to 4.8 min (4 steps) on 16 vCPUs, summing to 12 min."]}}